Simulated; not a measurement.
{"formula": "Zn2V3O8", "space_group": "P1", "property": "relaxed structure and formation energy", "method": {"name": "r²SCAN+U (U = 1 eV on V)", "program": "dft", "known_error": "On oxides and halides with a U in our tests, it missed measured formation enthalpies by 0.03 eV per atom and volumes by 1% on average. Its competing phases and elements may have used any of our builds. Put on one zero, their energies agreed within 0.13 meV per atom in nine of ten, but about one magnetic run in fifty ended in another state."}, "notes": ["A learned potential took the relaxation's first steps, and DFT finished it. No distortion of lower symmetry was looked for, except any that an order of spins or orbitals brings, so the crystal may be unstable against one.", "The hull is built from a list of measured and predicted phases of these elements, in the same method. Most of those were relaxed by a learned potential and then loosely by DFT, which in a few left the potential's cell as it was.", "The energies of the metals with a U, and of O₂, F₂ and Cl₂, each have a shift that is fitted to measured formation enthalpies.", "A label such as Zn1 counts that element's sites, in the structure's order.", "The formation energy is relative to hcp Zn, V's fitted energy and O₂'s fitted energy.", "Its gap is called direct or indirect in the zone of the magnetic cell, which is twice as large as the crystal's primitive cell and folds its bands.", "In our tests on six oxides and oxyhalides of Ti or V with one d electron, the gap in r²SCAN with a U was 0.1 to 0.7 eV too narrow in three, but about 0.8 too wide in the three whose measured gaps are only 0.1 to 0.2 eV.", "r²SCAN+U can choose the wrong magnetic order, or give one to a crystal that really has none.", "A U can give moments to a compound with one d electron that really has none, as it does the metal SrVO₃, and VO₂, whose ions really pair.", "With a U, an order of the d orbitals can distort a crystal far more than it really does."], "caution": "Some of these results are doubtful; see the notes after them.", "structure": {"cell": {"a": 4.983, "b": 5.878, "c": 5.898, "alpha": 60.13, "beta": 89.19, "gamma": 72.51}, "sites": [["Zn", "1a", 0, 0, 0], ["Zn", "1a", 0.2809, 0.2432, 0.3821], ["V", "1a", 0.1158, 0.6438, 0.6776], ["V", "1a", 0.6246, 0.6013, 0.957], ["V", "1a", 0.6327, 0.6179, 0.4161], ["O", "1a", 0.3927, 0.4195, 0.5562], ["O", "1a", 0.3943, 0.8427, 0.579], ["O", "1a", 0.3994, 0.4039, 0.0278], ["O", "1a", 0.4202, 0.845, 0.0695], ["O", "1a", 0.8648, 0.4016, 0.2885], ["O", "1a", 0.8803, 0.8291, 0.3449], ["O", "1a", 0.8824, 0.4031, 0.7869], ["O", "1a", 0.8987, 0.8281, 0.813]], "relaxed_in": "r²SCAN+U (U = 1 eV on V)", "before_relaxation": {"source": "a calculated one from the Alexandria database", "space_group": "C2/m", "cell": {"a": 10.275, "b": 6.051, "c": 5.055, "beta": 109.23}, "sites": [["Zn", "4i", 0.315, 0, 0.8651], ["V", "2a", 0, 0, 0], ["V", "4h", 0, 0.2627, 0.5], ["O", "4i", 0.1118, 0, 0.7443], ["O", "4i", 0.3917, 0, 0.2835], ["O", "8j", 0.1023, 0.2319, 0.2497]]}}, "values": {"formation_energy_eV_per_atom": -2.215, "energy_above_hull_meV_per_atom": 30, "band_gap_eV": 1.02, "gap_is_direct": false, "least_direct_gap_eV": 1.14, "density_g_per_cm3": 4.85, "volume_Å3_per_atom": 10.84, "magnetic_order": "antiferromagnetic", "kind_of_order_is_decided_in_this_method": true, "net_moment_μB_per_formula_unit": 0.0, "dimensions_of_bonding": 3, "is_polar": true, "nearest_neighbours_Å": {"V–O": 1.75, "Zn–O": 1.93}, "neighbours": {"Zn1 and Zn2": "4 O at 1.93 to 1.99 Å [ZnO₄ tetrahedron, angles 102 to 119°]", "V1, V2 and V3": "6 O at 1.75 to 2.09 Å [VO₆ octahedron, uneven bonds, angles 78 to 100°]", "O1, O4, O5 and O6": "2 V at 1.82 to 1.99 Å and 1 Zn at 1.95 to 1.97 Å", "O2 and O7": "1 Zn at 1.93 to 1.94 Å and 3 V at 1.96 to 2.09 Å", "O3 and O8": "2 V (1 at 1.75 to 1.77 and 1 at 2.06 to 2.07 Å) and 1 Zn at 1.98 to 1.99 Å"}, "shortest_distances_of_other_pairs_Å": {"V–V": 2.76, "Zn–V": 3.23, "Zn–Zn": 3.63}, "lowest_mixture_of_other_formulas": [{"formula": "Zn2V2O7", "space_group": "C2/c", "share_of_atoms": 0.564, "formation_energy_eV_per_atom": -2.153, "structure_is_from": "the Materials Project"}, {"formula": "ZnV2O4", "space_group": "I4_1/a", "share_of_atoms": 0.359, "formation_energy_eV_per_atom": -2.34, "structure_is_from": "the Materials Project"}, {"formula": "VO2", "space_group": "P2_1/c", "share_of_atoms": 0.077, "formation_energy_eV_per_atom": -2.465, "structure_is_from": "our own calculations"}], "energy_above_that_mixture_meV_per_atom": 30}, "notes_on_the_results": {"notes": ["The crystal's relaxation began in space group C2/m with 13 atoms in the primitive cell, and didn't keep that symmetry.", "Another structure of this formula, one from the Materials Project in space group P31c, lies 2 meV per atom below the crystal, which counts as a tie, and its volume is about 3% smaller.", "Occupations of the d shells' natural orbitals, out of 1 for each spin, with U = 1 eV on V: V1, majority 0.98, 0.36, 0.30, 0.25, 0.21 and minority 0.32, 0.28, 0.20, 0.17, 0.10; V3, majority 0.97, 0.36, 0.29, 0.23, 0.22 and minority 0.32, 0.28, 0.19, 0.18, 0.11; V2, majority 0.97, 0.36, 0.30, 0.25, 0.22 and minority 0.32, 0.28, 0.20, 0.18, 0.12.", "The electrons with a U may settle in several states, and this is the lowest that a search found in this cell. The orbitals with a U have less symmetry than the starting structure, and the atoms were free to follow."]}, "run_times": {"relaxation_and_ground_state": ["The learned potential PET-OMat, first guess at the structure, which DFT may not use (13 atoms): 8 s on 4 vCPUs (Intel Xeon).", "r²SCAN+U single point, 15 runs (13 atoms): from 10 s to 72 s (both of those: 64 k-points, spin-polarised) on 4 vCPUs, summing to 4.9 min.", "r²SCAN+U single point, 110 runs (spin-polarised): from 8 s (26 atoms, 72 k-points, light settings) to 4.1 min (26 atoms, 192 k-points) on 16 vCPUs, summing to 47 min.", "r²SCAN+U search for the lowest filling of the orbitals, 4 runs (spin-polarised, light settings): from 21 s (26 atoms, 12 k-points) to 68 s (13 atoms, 3×3×3 k-mesh) on 4 vCPUs, summing to 2.9 min.", "r²SCAN+U search for the lowest filling of the orbitals (26 atoms, 12 k-points, spin-polarised, light settings): 13 s on 16 vCPUs (Intel Xeon).", "r²SCAN+U relaxation, 21 runs (spin-polarised): from 14 s (13 atoms, 135 k-points, 7 steps) to 5.4 min (26 atoms, 192 k-points, 11 steps) on 16 vCPUs, summing to 28 min.", "r²SCAN+U single point with band energies, 3 runs (26 atoms, 160 k-points, spin-polarised): from 44 s (bands at 30 k-points) to 3.6 min (bands at 142 k-points) on 16 vCPUs (Intel Xeon), summing to 6.0 min.", "Together these used 22 vCPU-hours."]}}